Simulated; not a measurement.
{"material": "Nb(110) on NaF(001) (rock salt structure)", "family": "metal films on oxides and halides", "design": {"metal": "Nb(110)", "substrate": "NaF(001)"}, "interface": "Nb(110) on NaF(001) (rock salt structure)", "metal_structure": "bcc", "model": "A clean film on a clean face, at 0 K. It is strained to a common cell with at least six of its atoms to a layer, and never to a smaller one or a multiple of that, even where the two lattices match, so it usually meets the face at many different sites. The work of adhesion is the work to part them, or twice the metal's surface energy if that is less. The contact angle follows from it by the Young–Dupré equation.", "method": "r²SCAN+rVV10 with PAW at 450 eV, in the DFT code. The learned potential PET-MAD searched for the face's reconstruction and the film's placing, and DFT relaxed the lowest that it found, with the ceramic's lower half held and the film's outer layers rigid. There is no dipole correction. Each material's crystal and surface energy, and an insulator's band edges, were calculated once beforehand, and aren't among this design's timed runs.", "check_against_measurements": {"summary": "The work of adhesion was compared with published wetting, mostly read at second hand (Harding 1970, Ogino 1973, Li 1992, Gladkikh 2015, and others). Nearly all is of liquid drops, whose works were divided by 0.78, the median ratio of the liquids' measured tensions to the calculated surface energies. On 46 pairs, changes were 0.73 J/m² off, against 0.84 for predicting none, but changes of substrate alone were no better than predicting none, and Fe, Co and Ni on silica came out about 1 J/m² too low. So the least change is supported only for a change of metal. A single contact angle, fitted to all pairs, does better, at 0.60. Pairs that reacted in the laboratory were left out, though some are allowed here, such as Ti on MgO. The angle was not scored, and the height and the barrier are unchecked. Three pairs that were found later, on Y₂O₃ and BaTiO₃, were missed by 0.4 to 0.6 J/m², and leave those figures nearly as they are. Only 16 of the listed crystals were compared, so the rest are unchecked, as are films of Sb, Bi and compounds.", "properties": {"work of adhesion": {"bar": "missed, with an error in a change of 0.73 J/m² where at most 0.45 was allowed, and 73% of signs right where 80% were needed", "least_change_taken_as_resolved": "0.8 J/m²"}}, "failed": {"a work of adhesion's change between two substrates": "an error in a change of 0.68 J/m², against a bar of 0.45 and 0.60 for predicting no change"}}, "work_of_adhesion_J_per_m2": 0.41, "work_to_part_J_per_m2": 0.41, "work_to_part_before_sides_relax_J_per_m2": 0.94, "work_to_part_by_PET_MAD_J_per_m2": 0.3, "given_back_as_sides_relax_J_per_m2": {"film": 0.26, "ceramic": 0.28}, "contact_angle_degrees": 147, "metal_surface_energy_J_per_m2": 2.48, "ceramic_surface_energy_mean_of_both_faces_J_per_m2": 0.44, "first_layer_above_highest_ceramic_atom_angstrom": 2.62, "first_layer_to_nearest_ceramic_atom": {"Nb–F": {"least_angstrom": 2.34, "mean_angstrom": 3.21, "film_atoms": 7, "film_atoms_near_the_least": 3, "near_means_within_angstrom": 0.35}, "Nb–Na": {"least_angstrom": 3.25, "mean_angstrom": 3.29, "film_atoms": 7, "film_atoms_near_the_least": 7, "near_means_within_angstrom": 0.35}}, "in_the_top_angstrom_of_a_cell_of_the_bare_face": "1 F and 1 Na", "area_angstrom2": 52.2, "film_principal_strains": [-0.0093, -0.0193], "angle_as_laid_between_film_shortest_in_plane_bond_and_face_shortest_repeat_degrees": 9.5, "k_mesh": [6, 2, 1], "electron_barrier_with_HSE06_edges_eV": 2.24, "ceramic_HSE06_gap_on_its_mesh_eV": 8.73, "barrier_range_over_the_middle_atoms_eV": 0.75, "barrier_definition": "The bulk's HSE06 conduction edge, lined up on the electrostatic potential at the slab's middle atoms, less the slab's r²SCAN+rVV10 Fermi level. The range is the span of those atoms' line-ups. That span is between single sites of a thin, relaxed slab, and isn't the mean's error. In 173 test designs the innermost atoms alone moved the mean by at most about 0.25 eV.", "bulk_HSE06_and_r2SCAN_edges_seconds_on_16_CPUs": 4, "structure_relaxed_by_PET_MAD": {"cell_angstrom": [[3.232, 3.232, 0.0], [-9.696, 6.464, 0.0], [0.0, 0.0, 28.117]], "elements": ["F", "F", "F", "F", "F", "Na", "Na", "Na", "Na", "Na", "F", "F", "F", "F", "F", "Na", "Na", "Na", "Na", "Na", "F", "F", "F", "F", "F", "Na", "Na", "Na", "Na", "Na", "F", "F", "F", "F", "F", "Na", "Na", "Na", "Na", "Na", "Nb", "Nb", "Nb", "Nb", "Nb", "Nb", "Nb", "Nb", "Nb", "Nb", "Nb", "Nb", "Nb", "Nb", "Nb", "Nb", "Nb", "Nb", "Nb", "Nb", "Nb", "Nb", "Nb", "Nb", "Nb", "Nb", "Nb", "Nb"], "positions_angstrom": [[-4.846, 8.077, 5.5], [-1.614, 4.845, 5.5], [-4.846, 4.845, 5.5], [-8.078, 8.077, 5.5], [-1.614, 1.613, 5.5], [-6.463, 6.46, 5.533], [-3.231, 3.228, 5.533], [-3.231, 6.46, 5.533], [-6.463, 9.692, 5.533], [0.001, 3.228, 5.533], [-6.464, 6.464, 7.819], [-3.232, 3.232, 7.819], [-3.232, 6.464, 7.819], [0.0, 0.0, 7.819], [0.0, 3.232, 7.819], [-4.848, 8.08, 7.819], [-1.616, 4.848, 7.819], [-4.848, 4.848, 7.819], [1.616, 1.616, 7.819], [-1.616, 1.616, 7.819], [-4.804, 8.041, 10.151], [-1.608, 4.845, 10.236], [-4.791, 4.797, 10.24], [1.587, 1.653, 10.153], [-1.659, 1.664, 10.244], [-6.47, 6.474, 10.081], [-3.226, 3.231, 10.066], [-3.234, 6.472, 10.064], [0.019, -0.012, 10.09], [0.016, 3.221, 10.061], [-6.415, 6.43, 12.288], [-3.212, 3.225, 12.845], [-3.096, 6.346, 12.918], [-0.011, 0.03, 12.292], [-0.084, 3.331, 12.92], [-4.886, 8.13, 12.467], [-1.595, 4.839, 12.452], [-4.865, 4.88, 12.523], [1.684, 1.565, 12.469], [-1.563, 1.576, 12.523], [-2.836, 6.089, 15.143], [-2.301, 8.786, 15.672], [-5.075, 8.325, 15.784], [-4.577, 11.055, 15.788], [-7.35, 10.594, 15.671], [-6.816, 13.293, 15.146], [0.024, 6.457, 15.13], [-1.592, 4.838, 17.664], [-1.088, 7.568, 17.765], [-3.85, 7.101, 17.894], [-3.42, 9.901, 17.988], [-6.222, 9.47, 17.988], [-5.794, 12.272, 17.89], [-8.56, 11.804, 17.763], [-2.742, 5.99, 20.287], [-2.28, 8.76, 20.287], [-5.05, 8.298, 20.287], [-4.588, 11.068, 20.287], [-7.358, 10.606, 20.287], [-6.897, 13.377, 20.287], [0.029, 6.451, 20.287], [-1.587, 4.835, 22.617], [-1.126, 7.606, 22.617], [-3.896, 7.144, 22.617], [-3.434, 9.914, 22.617], [-6.204, 9.452, 22.617], [-5.742, 12.222, 22.617], [-8.513, 11.761, 22.617]]}, "structure_relaxed_by_DFT": {"cell_angstrom": [[3.232, 3.232, 0.0], [-9.696, 6.464, 0.0], [0.0, 0.0, 28.117]], "elements": ["F", "F", "F", "F", "F", "Na", "Na", "Na", "Na", "Na", "F", "F", "F", "F", "F", "Na", "Na", "Na", "Na", "Na", "F", "F", "F", "F", "F", "Na", "Na", "Na", "Na", "Na", "F", "F", "F", "F", "F", "Na", "Na", "Na", "Na", "Na", "Nb", "Nb", "Nb", "Nb", "Nb", "Nb", "Nb", "Nb", "Nb", "Nb", "Nb", "Nb", "Nb", "Nb", "Nb", "Nb", "Nb", "Nb", "Nb", "Nb", "Nb", "Nb", "Nb", "Nb", "Nb", "Nb", "Nb", "Nb"], "positions_angstrom": [[-4.846, 8.077, 5.5], [-1.614, 4.845, 5.5], [-4.846, 4.845, 5.5], [-8.078, 8.077, 5.5], [-1.614, 1.613, 5.5], [-6.463, 6.46, 5.533], [-3.231, 3.228, 5.533], [-3.231, 6.46, 5.533], [-6.463, 9.692, 5.533], [0.001, 3.228, 5.533], [-6.464, 6.464, 7.819], [-3.232, 3.232, 7.819], [-3.232, 6.464, 7.819], [0.0, 0.0, 7.819], [0.0, 3.232, 7.819], [-4.848, 8.08, 7.819], [-1.616, 4.848, 7.819], [-4.848, 4.848, 7.819], [1.616, 1.616, 7.819], [-1.616, 1.616, 7.819], [-4.81, 8.044, 10.087], [-1.612, 4.846, 10.19], [-4.798, 4.799, 10.188], [1.586, 1.646, 10.087], [-1.658, 1.66, 10.186], [-6.475, 6.476, 10.063], [-3.228, 3.23, 10.118], [-3.24, 6.474, 10.127], [0.018, -0.018, 10.062], [0.017, 3.217, 10.127], [-6.427, 6.43, 12.215], [-3.221, 3.226, 12.758], [-3.109, 6.345, 12.832], [-0.024, 0.024, 12.213], [-0.1, 3.336, 12.824], [-4.891, 8.126, 12.479], [-1.605, 4.841, 12.428], [-4.89, 4.894, 12.522], [1.67, 1.562, 12.478], [-1.558, 1.561, 12.518], [-2.802, 6.047, 15.193], [-2.308, 8.79, 15.639], [-5.062, 8.318, 15.721], [-4.583, 11.066, 15.72], [-7.343, 10.59, 15.633], [-6.858, 13.328, 15.193], [0.016, 6.455, 15.097], [-1.594, 4.839, 17.639], [-1.09, 7.568, 17.707], [-3.845, 7.095, 17.831], [-3.427, 9.911, 17.921], [-6.22, 9.469, 17.92], [-5.803, 12.283, 17.829], [-8.56, 11.808, 17.706], [-2.746, 5.994, 20.194], [-2.284, 8.764, 20.194], [-5.054, 8.303, 20.194], [-4.593, 11.073, 20.194], [-7.363, 10.611, 20.194], [-6.901, 13.382, 20.194], [0.024, 6.456, 20.194], [-1.592, 4.84, 22.524], [-1.13, 7.61, 22.524], [-3.9, 7.149, 22.524], [-3.438, 9.919, 22.524], [-6.208, 9.457, 22.524], [-5.747, 12.227, 22.524], [-8.517, 11.766, 22.524]]}, "notes_on_the_results": {"warnings": ["The ceramic's top, from which the height is taken, is at its highest F, and 0.40 Å above the bare face's. Of the atoms in its outer 1 Å, 3 of 5 F have risen by 0.33 to 0.43 Å, 2 of 5 Na have risen by 0.12 to 0.13 Å and 2 of 5 F have sunk by 0.18 Å. The rest have kept their heights within 0.1 Å."]}, "run_times": ["search of a film's placings with PET-MAD (68 atoms): 33 s on 16 vCPUs (Intel Xeon).", "r²SCAN+rVV10 relaxation of a slab, 5 runs (28 to 68 atoms): 34 to 132 s each on 16 vCPUs (AMD EPYC, Intel Xeon).", "r²SCAN+rVV10 levels of a slab (68 atoms): 24 s on 16 vCPUs (AMD EPYC)."]}